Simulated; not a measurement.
{"material": "Fm-3m Co₂MnGe(110) on Pm-3m ScRh₃(110)", "family": "joints between two conductors", "design": {"substrate": "ScRh3", "film": "Co2MnGe", "fit": 1}, "method": "One abrupt interface between two stoichiometric slabs in vacuum, at 0 K, with the film strained to the substrate. Indices are on the axes of each space group's standard setting. Each crystal was relaxed beforehand in r²SCAN+rVV10 in VASP. The learned potential PET-MAD ranked its faces and endings, and with D3 chose the arrangement, and but for magnetic metals and some other magnets set the film's thinning and inner displacements and each slab's far face, which DFT holds as they are. r²SCAN+rVV10 in our DFT code (PAW, 480 eV, dipole correction) relaxed up to 6 Å on each side of the interface, and the same atoms of each slab alone, for up to three pairs of endings. The values are those of the pair with the highest work of separation less the cost of its two cuts, which is the potential's less what the bare slabs gain in DFT.", "check_against_measurements": {"summary": "The works were compared with published values for 30 pairs. The 6 pairs of solid elements, whose values rest on estimated surface energies, were 0.27 J/m² off (root mean square), but the 24 of a metal on a carbide, nitride or boride, mostly measured as liquid drops and then raised by 28% (the median by which the solid metals' calculated surface energies exceed their liquids' measured surface tensions), were 1.3 J/m² too high on average, and their differences hardly beat predicting none (1.15 against 1.26 J/m²). The work functions of 41 faces, nearly all of elements, were 0.31 eV off, and 0.11 eV too low on average. Works between other compounds, and the distance, are unchecked. About a fifth of the library was added after this comparison: most of its magnets, ordered alloys and semimetals, every crystal of over 24 atoms, and those with Pr, Nd or a noble gas.", "properties": {"work of separation": {"bar": "missed, with an error in a change of 1.18 J/m², against a bar of 0.45 and 1.44 for predicting no change", "least_change_taken_as_resolved": "1.45 J/m²"}, "contact potential": {"bar": "missed, with an error in a change of 0.41 eV, against a bar of 0.30 and 0.82 for predicting no change", "least_change_taken_as_resolved": "0.45 eV"}}}, "warnings": ["r²SCAN often makes a magnetic metal's moments too large, as it may Co₂MnGe's.", "Nothing tests whether the two crystals would react, or whether this interface could be grown. Other faces, endings or oxygen contents can give very different values."], "substrate": {"formula": "ScRh3", "space_group": "Pm-3m", "lattice_lengths_A": [3.891, 3.891, 3.891], "face": "(110)", "cells_in_the_ending": 1, "outer_planes_before_relaxing": "Rh₂, ScRh at 1.4 Å, Rh₂ at 2.8 Å", "bare_work_function_eV": 4.45}, "film": {"formula": "Co2MnGe", "space_group": "Fm-3m", "lattice_lengths_A": [5.669, 5.669, 5.669], "face": "(110)", "cells_in_the_ending": 1, "outer_planes_before_relaxing": "Co₂MnGe, Co₂MnGe at 2.0 Å", "note": "The lattice lengths are the unstrained crystal's, and the bare levels the strained film's.", "bare_work_function_eV": 4.69}, "fit": "1 cell of Co₂MnGe(110) on 1 of ScRh₃(110), with [1-10] along [001], in 21.4 Å² and 44 atoms; the film is strained by −2.9% and −2.9% in the plane and +3.2% along its normal", "values": {"work_of_separation_J_per_m2": 4.08, "shortest_distance_across_A": 2.47, "contact_potential_eV": 0.24}, "standard_errors": {}, "definitions": {"work_of_separation_J_per_m2": "The energy to part the interface into two relaxed slabs, with the film still strained.", "shortest_distance_across_A": "The shortest distance between an atom of the substrate and one of the film.", "contact_potential_eV": "The film's work function less the substrate's, on the bare faces that join."}, "search": ["the learned potential PET-MAD, with D3's dispersion, relaxed 32 placings of 2 pairs of endings, and has a work of separation of 4.52 J/m² for this one", "ScRh₃ ends, before relaxing and in one cell of its face, in Rh₂, ScRh at 1.4 Å, Rh₂ at 2.8 Å", "Co₂MnGe ends, before relaxing and in one cell of its face, in Co₂MnGe, Co₂MnGe at 2.0 Å", "the potential has no spin, and was given Ni in place of Co and Cr in place of Mn", "in the search, magnetic Co₂MnGe kept its bulk's structure throughout"], "other_endings": ["in the same DFT with ScRh₃ ending in ScRh, Rh₂ at 1.4 Å, ScRh at 2.8 Å, which ranks 0.68 J/m² behind: contact potential +0.86 eV and work of separation 3.39 J/m² (its joined cell's furthest atom, of Mn, moved 0.26 Å)"], "bonding": "shortest distance across 2.47 Å (Mn–Rh, the film's atom first); contacts within 1.17 times their covalent radii and 0.7 Å of both atoms' shortest: Mn–Rh 9.3 per nm² at 2.47 Å, Ge–Rh 9.3 per nm² at 2.50 Å, Co–Rh 18.7 per nm² at 2.73–2.74 Å, Co–Sc 9.3 per nm² at 3.39 Å", "magnetism": ["bulk Co₂MnGe is ferromagnetic, with 1.0 µB on Co and 3.2 µB on Mn and 5.0 µB for each formula unit, which came lowest from 10 collinear starts in VASP's r²SCAN before it was relaxed, by 159 meV for each magnetic atom; longer and non-collinear orders weren't tried, and the real crystal's may differ", "in our DFT code's spheres, which differ from VASP's, its magnetic atoms nearest the interface have 1.2 µB on Co and 3.0 µB on Mn, against 1.3 µB on Co and 3.5 µB on Mn at the bare face; inside the slab they have 1.0 µB on Co and 3.1 µB on Mn", "with spins started as in the bulk, the joined cell has 31.1 µB, and its parts 32.0"], "moments_of_the_structures_atoms_bohr_magnetons": [-0.0, -0.02, -0.01, -0.01, 0.0, -0.0, -0.01, -0.01, 0.0, -0.01, -0.01, -0.01, 0.01, -0.0, -0.03, -0.03, 0.03, -0.14, -0.03, -0.03, 1.32, 1.32, 3.38, -0.07, 1.08, 1.08, 3.08, -0.04, 1.05, 1.05, 3.1, -0.04, 1.04, 1.04, 3.04, -0.04, 1.06, 1.06, 3.07, -0.04, 1.24, 1.24, 2.95, -0.04], "structure": {"cell_A": [[3.891, 0.0, 0.0], [0.0, 5.503, 0.0], [0.0, 0.0, 38.4]], "symbols": "Sc Rh Rh Rh Sc Rh Rh Rh Sc Rh Rh Rh Sc Rh Rh Rh Sc Rh Rh Rh Co Co Mn Ge Co Co Mn Ge Co Co Mn Ge Co Co Mn Ge Co Co Mn Ge Co Co Mn Ge", "substrate_atoms": 20, "positions_from_the_learned_potential_A": [[0.01, 2.75, 6.95], [0.0, 5.5, 6.99], [1.95, 4.14, 8.22], [1.95, 1.36, 8.22], [0.0, 0.0, 9.64], [0.0, 2.75, 9.57], [1.95, 1.38, 10.98], [1.95, 4.12, 10.98], [0.0, 2.75, 12.35], [0.0, 0.0, 12.35], [1.95, 4.13, 13.72], [1.95, 1.38, 13.72], [3.89, 0.0, 15.12], [3.89, 2.75, 15.1], [1.94, 1.39, 16.46], [1.94, 4.12, 16.45], [3.89, 2.76, 17.88], [3.89, 0.0, 17.88], [1.94, 4.16, 19.14], [1.94, 1.36, 19.14], [1.94, 1.38, 31.45], [1.94, 4.13, 31.45], [3.89, 0.0, 31.45], [3.89, 2.76, 31.45], [3.89, 4.13, 29.38], [3.89, 1.38, 29.38], [1.94, 2.76, 29.38], [1.94, 0.0, 29.38], [1.94, 1.38, 27.31], [1.94, 4.13, 27.31], [3.89, 0.0, 27.31], [3.89, 2.76, 27.31], [3.89, 4.13, 25.24], [3.89, 1.38, 25.24], [1.94, 2.76, 25.24], [1.94, 0.0, 25.24], [1.94, 1.38, 23.17], [1.94, 4.13, 23.17], [3.89, 0.0, 23.17], [3.89, 2.76, 23.17], [3.89, 4.13, 21.1], [3.89, 1.38, 21.1], [1.94, 2.76, 21.1], [1.94, 0.0, 21.1]], "relaxed_positions_A": [[0.01, 2.75, 6.95], [0.0, 5.5, 6.99], [1.95, 4.14, 8.22], [1.95, 1.36, 8.22], [0.0, 0.0, 9.64], [0.0, 2.75, 9.57], [1.95, 1.38, 10.98], [1.95, 4.12, 10.98], [0.0, 2.75, 12.35], [0.0, 0.0, 12.35], [1.95, 4.13, 13.72], [1.95, 1.38, 13.72], [3.89, 0.0, 15.14], [3.89, 2.75, 15.1], [1.95, 1.41, 16.44], [1.95, 4.09, 16.44], [3.89, 2.75, 17.91], [3.89, 0.0, 17.87], [1.95, 4.17, 19.1], [1.95, 1.33, 19.1], [1.95, 1.38, 31.35], [1.95, 4.13, 31.35], [3.89, 0.0, 31.35], [3.89, 2.75, 31.35], [3.89, 4.13, 29.28], [3.89, 1.38, 29.28], [1.95, 2.75, 29.28], [1.95, 0.0, 29.28], [1.95, 1.38, 27.21], [1.95, 4.13, 27.21], [3.89, 0.0, 27.21], [3.89, 2.75, 27.21], [3.89, 4.13, 25.16], [3.89, 1.37, 25.16], [1.95, 2.75, 25.19], [1.95, 0.0, 25.18], [1.95, 1.4, 23.16], [1.95, 4.11, 23.16], [3.89, 0.0, 23.09], [3.89, 2.75, 23.08], [3.89, 4.12, 21.02], [3.89, 1.38, 21.02], [1.95, 2.75, 21.12], [1.95, 0.0, 21.21]], "largest_force_eV_per_A": 0.068}, "run_times": ["structure search with the learned potential PET-MAD and D3 (44 atoms): 120 s on 16 vCPUs (AMD EPYC).", "r²SCAN+rVV10 relaxation of a slab in our DFT code, 5 runs (20 to 44 atoms): 32 to 869 s each on 16 vCPUs (AMD EPYC, Intel Xeon).", "r²SCAN+rVV10 single point of a slab in our DFT code, 5 runs (20 to 44 atoms): 28 to 227 s each on 16 vCPUs (AMD EPYC, Intel Xeon)."]}